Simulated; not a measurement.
{"series": "β-Hydride elimination from iBu in B(iBu)Z2, in the gas", "what_changes": "the ligand Z, which stays", "about": "These values are gathered from the members' own records, and the series may have further members that aren't given here. A pair of members is compared in the methods that have both. The methods disagree on it if two put it in opposite orders, each by more than any stated margin, and it's otherwise too close to tell if one is within that margin. Signs are counted likewise. A percentage is null where the mean size is within the margin. Agreement between methods doesn't show that they're right.", "quantities": [{"quantity": "the reaction's enthalpy at 298 K, in kJ/mol", "methods_and_checks": ["Single points, in Gaussian bases, on PBE0-D3(BJ) structures, with shared vibrational and spin–orbit terms. CCSD(T) is in a triple-zeta basis, with MP2's correction to quadruple zeta. A member may never have been made. The check that follows covers only the members that are marked as within it. On 16 measured enthalpies of reductive elimination (of H2, CH4, SiH4 or a halogen, mostly from groups 13 and 14), ωB97M-V is off by a mean of 11 kJ/mol (3.7%), and passes the marks that were set beforehand."], "members": [{"member": "BH2(iBu) (Z = H)", "ωB97M-V": 123.1, "PBE0-D3(BJ)": 134.2, "r²SCAN-D4": 126.1, "ωB97M(2)": 122.6, "CCSD(T)": 117.3}, {"member": "BMe2(iBu) (Z = Me)", "ωB97M-V": 118.5, "PBE0-D3(BJ)": 126.8, "r²SCAN-D4": 118.6, "ωB97M(2)": 119.0, "CCSD(T)": 115.7}, {"member": "B(iBu)3 (Z = iBu, isobutyl)", "ωB97M-V": 116.2, "PBE0-D3(BJ)": 123.0, "r²SCAN-D4": 113.9, "ωB97M(2)": 115.7, "CCSD(T)": 113.3}, {"member": "B(iBu)Cl2 (Z = Cl)", "ωB97M-V": 126.3, "PBE0-D3(BJ)": 135.0, "r²SCAN-D4": 126.4, "ωB97M(2)": 126.9, "CCSD(T)": 122.2}], "agreement": {"margin": 4.0, "all methods": {"on_each_member's_sign": {"agree": 4, "disagree": 0}, "on_each_pair's_order": {"agree": 2, "disagree": 0, "too_close_to_tell": 4}}, "PBE0-D3(BJ) against ωB97M-V": {"on_each_member's_sign": {"agree": 4, "disagree": 0}, "on_each_pair's_order": {"agree": 4, "disagree": 0, "too_close_to_tell": 2}, "mean_difference": 8.72, "mean_absolute_difference_as_percent_of_the_mean_size": 7.2, "mean_absolute_difference_in_changes_between_members_as_percent_of_their_mean_size": 38.1}, "r²SCAN-D4 against ωB97M-V": {"on_each_member's_sign": {"agree": 4, "disagree": 0}, "on_each_pair's_order": {"agree": 4, "disagree": 0, "too_close_to_tell": 2}, "mean_difference": 0.225, "mean_absolute_difference_as_percent_of_the_mean_size": 1.1, "mean_absolute_difference_in_changes_between_members_as_percent_of_their_mean_size": 45.6}, "ωB97M(2) against ωB97M-V": {"on_each_member's_sign": {"agree": 4, "disagree": 0}, "on_each_pair's_order": {"agree": 3, "disagree": 0, "too_close_to_tell": 3}, "mean_difference": 0.025, "mean_absolute_difference_as_percent_of_the_mean_size": 0.4, "mean_absolute_difference_in_changes_between_members_as_percent_of_their_mean_size": 12.3}, "CCSD(T) against ωB97M-V": {"on_each_member's_sign": {"agree": 4, "disagree": 0}, "on_each_pair's_order": {"agree": 2, "disagree": 0, "too_close_to_tell": 4}, "mean_difference": -3.9, "mean_absolute_difference_as_percent_of_the_mean_size": 3.2, "mean_absolute_difference_in_changes_between_members_as_percent_of_their_mean_size": 29.2}}}, {"quantity": "the saddle point's enthalpy over the separate reactants at 298 K, in kJ/mol", "methods_and_checks": ["Single points, in Gaussian bases, on PBE0-D3(BJ) structures, with shared vibrational and spin–orbit terms. CCSD(T) is in a triple-zeta basis, with MP2's correction to quadruple zeta. A member may never have been made. The check that follows covers only the members that are marked as within it. A check on 9 measured activation energies (of β-hydride elimination from alkyls of B, Al and Ga, and of the decay of SiH4, Si2H6 and GeH4) missed its marks, as only 5 gave a saddle in PBE0. With ωB97M-V added for such saddles, 9 of the same cases give one, and ωB97M-V is off by a mean of 10 kJ/mol (6.3%), and most on Si2H6, whose saddle lies under its products. Its changes between like molecules are 83% off, and too few are clear for a verdict."], "members": [{"member": "BH2(iBu) (Z = H)", "note": "It's within the check. PBE0-D3(BJ) gave no saddle here that could be followed down to both sides, so for this barrier the structures and vibrations of the saddle and the reactants are ωB97M-V's. In enthalpy the saddle lies below the separate products, so parting those takes more than this barrier.", "ωB97M-V": 59.5, "PBE0-D3(BJ)": 50.3, "r²SCAN-D4": 44.1, "ωB97M(2)": 62.8, "CCSD(T)": 66.1}, {"member": "BMe2(iBu) (Z = Me)", "note": "It's within the check. PBE0-D3(BJ) gave no saddle here that could be followed down to both sides, so for this barrier the structures and vibrations of the saddle and the reactants are ωB97M-V's.", "ωB97M-V": 119.0, "PBE0-D3(BJ)": 111.9, "r²SCAN-D4": 108.2, "ωB97M(2)": 119.9, "CCSD(T)": 120.5}, {"member": "B(iBu)3 (Z = iBu, isobutyl)", "note": "It's within the check. PBE0-D3(BJ) gave no saddle here that could be followed down to both sides, so for this barrier the structures and vibrations of the saddle and the reactants are ωB97M-V's. In enthalpy the saddle lies below the separate products, so parting those takes more than this barrier.", "ωB97M-V": 115.4, "PBE0-D3(BJ)": 112.0, "r²SCAN-D4": 106.7, "ωB97M(2)": 115.8, "CCSD(T)": 115.9}, {"member": "B(iBu)Cl2 (Z = Cl)", "note": "It's within the check.", "ωB97M-V": 134.9, "PBE0-D3(BJ)": 129.6, "r²SCAN-D4": 127.7, "ωB97M(2)": 140.3, "CCSD(T)": 143.7}], "agreement": {"margin": 4.0, "all methods": {"on_each_member's_sign": {"agree": 4, "disagree": 0}, "on_each_pair's_order": {"agree": 5, "disagree": 0, "too_close_to_tell": 1}}, "PBE0-D3(BJ) against ωB97M-V": {"on_each_member's_sign": {"agree": 4, "disagree": 0}, "on_each_pair's_order": {"agree": 5, "disagree": 0, "too_close_to_tell": 1}, "mean_difference": -6.25, "mean_absolute_difference_as_percent_of_the_mean_size": 5.8, "mean_absolute_difference_in_changes_between_members_as_percent_of_their_mean_size": 8.4}, "r²SCAN-D4 against ωB97M-V": {"on_each_member's_sign": {"agree": 4, "disagree": 0}, "on_each_pair's_order": {"agree": 5, "disagree": 0, "too_close_to_tell": 1}, "mean_difference": -10.5, "mean_absolute_difference_as_percent_of_the_mean_size": 9.8, "mean_absolute_difference_in_changes_between_members_as_percent_of_their_mean_size": 11.6}, "ωB97M(2) against ωB97M-V": {"on_each_member's_sign": {"agree": 4, "disagree": 0}, "on_each_pair's_order": {"agree": 5, "disagree": 0, "too_close_to_tell": 1}, "mean_difference": 2.5, "mean_absolute_difference_as_percent_of_the_mean_size": 2.3, "mean_absolute_difference_in_changes_between_members_as_percent_of_their_mean_size": 7.6}, "CCSD(T) against ωB97M-V": {"on_each_member's_sign": {"agree": 4, "disagree": 0}, "on_each_pair's_order": {"agree": 5, "disagree": 0, "too_close_to_tell": 1}, "mean_difference": 4.35, "mean_absolute_difference_as_percent_of_the_mean_size": 4.1, "mean_absolute_difference_in_changes_between_members_as_percent_of_their_mean_size": 13.1}}}]}